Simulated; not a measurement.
{"formula": "CoNi2Zn3", "space_group": "Cmmm", "property": "plasma frequency and Fermi velocity", "method": {"name": "r²SCAN", "program": "The DFT code and BoltzTraP2 26.3.1", "known_error": "In our tests on 28 metals, its plasma frequencies missed the measured ones by 13% in the median and were mostly too high, most of all in the magnets Fe and FeSn, at 1.7 and 2.6 times the measured."}, "notes": ["BoltzTraP2 interpolated the bands from 1576 irreducible k-points. The sums over the Fermi surface are at 300 K, without spin–orbit coupling. The plasma frequency is Drude's, unscreened. All electrons are taken to have one mean free path λ, which isn't calculated. Correlations that make electrons heavier are left out.", "These are the figures of the magnetic order that is given, and can change much with that order.", "The remaining notes are on the crystal's structure and ground state.", "r²SCAN puts the magnetic metals Cr, Fe and Co too low in energy beside many of their compounds, so one that has been made can seem unstable, most of all where that element is among its competing phases.", "r²SCAN can give a metal moments that are too large, or that the real one lacks, and can choose the wrong order."], "caution": "The crystal's structure or ground state is in some doubt; see the notes after the results.", "structure": {"cell": {"a": 3.794, "b": 11.409, "c": 6.521}, "sites": [["Co", "4i", 0, 0.3324, 0], ["Ni", "2a", 0, 0, 0], ["Ni", "2d", 0, 0, 0.5], ["Ni", "4j", 0, 0.3337, 0.5], ["Zn", "4l", 0, 0.5, 0.2527], ["Zn", "8n", 0, 0.1654, 0.256]], "relaxed_in": "r²SCAN", "starting_structure": "a calculated one from the Alexandria database"}, "values": {"plasma_frequency_eV": 5.02, "rms_fermi_velocity_1e5_m_per_s": 6.02, "resistivity_times_mean_free_path_1e-16_ohm_m2": 13.5, "lowest_plasma_frequency_eV": 4.45, "highest_plasma_frequency_eV": 5.91, "resistivity_times_mean_free_path_along_best_axis_1e-16_ohm_m2": 10.6, "resistivity_times_mean_free_path_along_worst_axis_1e-16_ohm_m2": 15.8, "spin_polarisation_of_current_percent": 62}, "ground_state": {"method": "r²SCAN", "program": "dft", "energy_above_hull_meV_per_atom": 40, "magnetic_order": "ferromagnetic"}, "notes_on_the_results": {"notes": ["The plasma frequency is 5.91 eV along c, 4.58 along b and 4.45 along a, with a root mean square of 5.02.", "The resistivity times λ is 10.6 × 10⁻¹⁶ Ω m² along c, 15.5 along a and 15.8 along b, with a harmonic mean of 13.5.", "The mean plasma frequency is 4.51 eV for the majority spin and 2.20 eV for the minority spin, which add in squares. In these sums the two spins have 0.14 and 0.18 states per eV and atom, with root-mean-square velocities of 8.23 and 3.50 × 10⁵ m/s. With one relaxation time, the current's spin polarisation is 62%, in favour of the majority spin.", "The remaining notes are on the crystal's structure and ground state.", "The crystal's relaxation moved far from the starting structure."]}, "run_times": {"this_property": ["r²SCAN single point with band energies, 10 runs (12 atoms, 648 k-points, spin-polarised): from 27 s (bands at 302 k-points) to 70 s (bands at 320 k-points) on 16 vCPUs (AMD EPYC), summing to 7.4 min.", "BoltzTraP2, band interpolation and Boltzmann transport, 4 runs (12 atoms, 16 bands): from 15 s (99 irreducible k-points) to 30 s (1,576 irreducible k-points) on 4 vCPUs (AMD EPYC), summing to 84 s.", "Together these used 2.1 vCPU-hours."]}}